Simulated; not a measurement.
{"formula": "Ba3SrY8Cu4O20", "space_group": "Pm", "property": "electric field gradients and quadrupole couplings", "method": {"name": "r²SCAN+U (U = 3 eV on Cu)", "program": "dft", "known_error": "In our tests on 74 crystals, none a known magnet or with a U, 83 quadrupole couplings lay typically 10% from the measured ones, but small ones can be far off, and in four salts with nearly degenerate d orbitals Fe's Mössbauer splittings were mostly 1.6 to 3 times too large."}, "notes": ["The gradients are for atoms at rest. Vzz is the tensor's principal value of largest size. A coupling is the size of eQVzz/h, for the isotope's tabulated quadrupole moment Q (Stone, IAEA, INDC(NDS)-0833, 2021). A site's number counts its element's sites in the structure's order.", "The gradients are those of the magnetic state, whose order, uneven filling of the orbitals or slight distortion can give a site a gradient or an asymmetry that the structure's symmetry forbids. Where it makes a site's atoms differ, the largest is given. An NQR line leaves out the hyperfine field of that order, which would split it.", "The remaining notes are on the crystal's structure and ground state.", "In our tests on ten oxides and oxychlorides of divalent Cu, the gap in r²SCAN with a U missed measured ones by 0.4 eV on average, and was from 1.0 too narrow to 0.4 too wide.", "r²SCAN+U can choose the wrong magnetic order, or give one to a crystal that really has none."], "caution": "The crystal's structure or ground state is in some doubt; see the notes after the results.", "structure": {"cell": {"a": 7.141, "b": 5.65, "c": 12.126, "beta": 90.07}, "sites": [["Ba", "1a", 0, 0, 0], ["Ba", "1a", 0.3627, 0, 0.5012], ["Ba", "1b", 0.5006, 0.5, 0.3112], ["Sr", "1b", 0.852, 0.5, 0.8141], ["Y", "1a", 0.5365, 0, 0.832], ["Y", "1a", 0.5468, 0, 0.1172], ["Y", "1a", 0.8168, 0, 0.6195], ["Y", "1a", 0.8274, 0, 0.3322], ["Y", "1b", 0.0341, 0.5, 0.4807], ["Y", "1b", 0.046, 0.5, 0.1929], ["Y", "1b", 0.3143, 0.5, 0.6953], ["Y", "1b", 0.3258, 0.5, 0.9788], ["Cu", "1a", 0.1452, 0, 0.7471], ["Cu", "1a", 0.2163, 0, 0.2453], ["Cu", "1b", 0.6477, 0.5, 0.5681], ["Cu", "1b", 0.717, 0.5, 0.0652], ["O", "1a", 0.5118, 0, 0.3056], ["O", "1a", 0.8521, 0, 0.8075], ["O", "1b", 0.0078, 0.5, 1.0003], ["O", "1b", 0.3498, 0.5, 0.5071], ["O", "2c", 0.0738, 0.2472, 0.6355], ["O", "2c", 0.0958, 0.2435, 0.3382], ["O", "2c", 0.268, 0.2422, 0.8385], ["O", "2c", 0.2858, 0.2458, 0.1327], ["O", "2c", 0.5807, 0.2578, 0.6814], ["O", "2c", 0.5972, 0.2581, 0.9724], ["O", "2c", 0.7658, 0.2567, 0.4739], ["O", "2c", 0.7866, 0.2546, 0.178]], "relaxed_in": "r²SCAN+U (U = 3 eV on Cu)", "starting_structure": "a calculated one from the Materials Project"}, "values": {"sites": {"Ba1": {"Vzz_1e21_V_per_m2": 12.5, "asymmetry": 0.04, "isotope": "137Ba", "quadrupole_coupling_size_MHz": 71.3, "highest_NQR_line_MHz": 35.7}, "Ba2": {"Vzz_1e21_V_per_m2": 11.6, "asymmetry": 0.1, "isotope": "137Ba", "quadrupole_coupling_size_MHz": 66.4, "highest_NQR_line_MHz": 33.2}, "Ba3": {"Vzz_1e21_V_per_m2": 11.3, "asymmetry": 0.02, "isotope": "137Ba", "quadrupole_coupling_size_MHz": 64.3, "highest_NQR_line_MHz": 32.1}, "Sr": {"Vzz_1e21_V_per_m2": 6.63, "asymmetry": 0.61, "isotope": "87Sr", "quadrupole_coupling_size_MHz": 48.9, "highest_NQR_line_MHz": 7.9}, "Y1": {"Vzz_1e21_V_per_m2": -3.9, "asymmetry": 0.35}, "Y2": {"Vzz_1e21_V_per_m2": -3.33, "asymmetry": 0.35}, "Y3": {"Vzz_1e21_V_per_m2": -3.21, "asymmetry": 0.73}, "Y4": {"Vzz_1e21_V_per_m2": -4.23, "asymmetry": 0.0}, "Y5": {"Vzz_1e21_V_per_m2": -4.46, "asymmetry": 0.07}, "Y6": {"Vzz_1e21_V_per_m2": -1.72, "asymmetry": 0.46}, "Y7": {"Vzz_1e21_V_per_m2": -4.0, "asymmetry": 0.12}, "Y8": {"Vzz_1e21_V_per_m2": -3.4, "asymmetry": 0.04}, "Cu1": {"Vzz_1e21_V_per_m2": -13.6, "asymmetry": 0.04, "Vzz_axis": "at 82° to its shortest bond (to O)", "isotope": "63Cu", "quadrupole_coupling_size_MHz": 72.6, "highest_NQR_line_MHz": 36.3}, "Cu2": {"Vzz_1e21_V_per_m2": -13.6, "asymmetry": 0.01, "Vzz_axis": "at 82° to its shortest bond (to O)", "isotope": "63Cu", "quadrupole_coupling_size_MHz": 72.1, "highest_NQR_line_MHz": 36.0}, "Cu3": {"Vzz_1e21_V_per_m2": -13.2, "asymmetry": 0.0, "Vzz_axis": "at 82° to its shortest bond (to O)", "isotope": "63Cu", "quadrupole_coupling_size_MHz": 70.1, "highest_NQR_line_MHz": 35.0}, "Cu4": {"Vzz_1e21_V_per_m2": -13.8, "asymmetry": 0.01, "Vzz_axis": "at 82° to its shortest bond (to O)", "isotope": "63Cu", "quadrupole_coupling_size_MHz": 73.2, "highest_NQR_line_MHz": 36.6}, "O1": {"Vzz_1e21_V_per_m2": 1.92, "asymmetry": 0.24, "isotope": "17O", "quadrupole_coupling_size_MHz": 1.19, "highest_NQR_line_MHz": 0.353}, "O2": {"Vzz_1e21_V_per_m2": -2.06, "asymmetry": 0.29, "isotope": "17O", "quadrupole_coupling_size_MHz": 1.27, "highest_NQR_line_MHz": 0.376}, "O3": {"Vzz_1e21_V_per_m2": 1.65, "asymmetry": 0.43, "isotope": "17O", "quadrupole_coupling_size_MHz": 1.02, "highest_NQR_line_MHz": 0.296}, "O4": {"Vzz_1e21_V_per_m2": 1.85, "asymmetry": 0.39, "isotope": "17O", "quadrupole_coupling_size_MHz": 1.15, "highest_NQR_line_MHz": 0.334}, "O5": {"Vzz_1e21_V_per_m2": 4.49, "asymmetry": 0.46, "isotope": "17O", "quadrupole_coupling_size_MHz": 2.78, "highest_NQR_line_MHz": 0.802}, "O6": {"Vzz_1e21_V_per_m2": 4.7, "asymmetry": 0.36, "isotope": "17O", "quadrupole_coupling_size_MHz": 2.91, "highest_NQR_line_MHz": 0.852}, "O7": {"Vzz_1e21_V_per_m2": 4.69, "asymmetry": 0.34, "isotope": "17O", "quadrupole_coupling_size_MHz": 2.9, "highest_NQR_line_MHz": 0.852}, "O8": {"Vzz_1e21_V_per_m2": 4.68, "asymmetry": 0.31, "isotope": "17O", "quadrupole_coupling_size_MHz": 2.9, "highest_NQR_line_MHz": 0.853}, "O9": {"Vzz_1e21_V_per_m2": 4.45, "asymmetry": 0.46, "isotope": "17O", "quadrupole_coupling_size_MHz": 2.75, "highest_NQR_line_MHz": 0.795}, "O10": {"Vzz_1e21_V_per_m2": 4.44, "asymmetry": 0.45, "isotope": "17O", "quadrupole_coupling_size_MHz": 2.75, "highest_NQR_line_MHz": 0.794}, "O11": {"Vzz_1e21_V_per_m2": 4.63, "asymmetry": 0.36, "isotope": "17O", "quadrupole_coupling_size_MHz": 2.87, "highest_NQR_line_MHz": 0.84}, "O12": {"Vzz_1e21_V_per_m2": 4.67, "asymmetry": 0.32, "isotope": "17O", "quadrupole_coupling_size_MHz": 2.89, "highest_NQR_line_MHz": 0.851}}}, "ground_state": {"method": "r²SCAN+U", "program": "dft", "energy_above_hull_meV_per_atom": 9, "magnetic_order": "ferrimagnetic"}, "notes_on_the_results": {"notes": ["By Löwdin's projections, Cu1's d orbitals hold 9.31 electrons, and dxy + dx²−y² − (dxz + dyz)/2 − dz² is −0.57, with z along the axis of Vzz; Cu2's d orbitals hold 9.31 electrons, and dxy + dx²−y² − (dxz + dyz)/2 − dz² is −0.57, with z along the axis of Vzz; Cu4's d orbitals hold 9.31 electrons, and dxy + dx²−y² − (dxz + dyz)/2 − dz² is −0.57, with z along the axis of Vzz. These counts move charge from anions to cations, so they compare only between sites with like neighbours, and to about 0.03 electron. A positive imbalance makes Vzz more positive, but uneven p orbitals, which aren't counted, often outweigh it.", "The remaining notes are on the crystal's structure and ground state.", "Its opposed Cu moments are equal, as in an antiferromagnet, and it counts as ferrimagnetic only because no symmetry relates their sites.", "The electrons with a U may settle in several states, and this is the lowest that a search found in this cell."]}, "run_times": {"this_property": ["r²SCAN+U single point with electric field gradients (36 atoms, 80 k-points, spin-polarised): 2.2 min on 16 vCPUs (AMD EPYC).", "r²SCAN+U single point (36 atoms, 80 k-points, spin-polarised): 2.6 min on 16 vCPUs (AMD EPYC).", "Together these used 77 vCPU-minutes."]}}